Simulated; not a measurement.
{"formula": "MgCd2MnTe4", "space_group": "Pmm2", "property": "refractive index and optical absorption", "method": {"name": "r²SCAN+rVV10 by independent particles, moved to HSE06's gap, without excitons, local fields, phonons or spin–orbit coupling", "program": "dft", "known_error": "We have no test on magnets, and in our tests on 54 other crystals with direct gaps over 1.2 eV, it missed the refractive index measured below the gap by 3% on average."}, "notes": ["In a magnet one shift for all transitions is crude, and those within an ion's own shell, which colour many such crystals, are missing.", "Spin–orbit coupling, which is left out, narrows the band gap by an estimated 0.20 eV, and may move the onsets by as much.", "The onsets share the error of HSE06's gap. In our tests on eight chalcogenides of divalent manganese, HSE06 missed the measured gap by 0.3 eV on average, and was about 1 eV too narrow in the one oxide.", "The remaining notes are on the crystal's structure and ground state.", "Without a U, the gap in r²SCAN+rVV10 of a compound with moments on an open d shell can be several times too narrow.", "With spin–orbit coupling a gap in r²SCAN+rVV10 is usually too narrow, so it needn't be nearer the real one than the gap without.", "r²SCAN+rVV10 can choose the wrong magnetic order, or give one to a crystal that really has none."], "values": {"refractive_index_at_long_wavelengths": 2.53, "electronic_permittivity": 6.4, "refractive_index_at_589_nm": 2.8, "refractive_index_at_589_nm_by_polarisation": {"along a": 2.8, "along b": 2.79, "along c": 2.8}, "birefringence_at_long_wavelengths": 0.011, "birefringence_at_589_nm": 0.015, "abbe_number": null, "onset_of_direct_absorption_at_1_per_μm_eV": 2.41, "onset_above_band_gap_eV": 0.05, "onset_of_direct_absorption_at_10_per_μm_eV": 3.11, "direct_absorption_at_589_nm_per_μm": 0, "efficiency_of_an_ideal_solar_cell_0.5_μm_thick_by_direct_absorption_percent": 13.9}, "structure": {"cell": {"a": 4.556, "b": 9.121, "c": 6.42}, "sites": [["Mg", "1a", 0, 0, 0], ["Cd", "2h", 0.5, 0.253, 0.4998], ["Mn", "1b", 0, 0.5, 0.9986], ["Te", "1c", 0.5, 0, 0.7526], ["Te", "1d", 0.5, 0.5, 0.7651], ["Te", "2g", 0, 0.2546, 0.2403]], "relaxed_in": "r²SCAN+rVV10", "starting_structure": "a calculated one, made by putting other elements into a structure from the Materials Project or the Crystallography Open Database and relaxing it with the learned potential PET-OMat"}, "ground_state": {"method": "r²SCAN+rVV10", "program": "dft", "energy_above_hull_meV_per_atom": 11, "magnetic_order": "antiferromagnetic"}, "notes_on_the_results": {"notes": ["Every transition is moved up by 0.43 eV, which makes the least direct gap 2.36 eV, as in HSE06. That is also its band gap.", "The transition across r²SCAN+rVV10's least direct gap is allowed: its Kane energy 2|p|²/m is 2.73 eV, as a mean over polarisations (0.00 along a, 8.2 along b and 0.00 along c). Another strong transition lies only 0.05 eV higher, and isn't counted.", "The polarisations' onsets lie close together: their spread, from where one reaches 1 per μm to where all do, is 0.05 eV.", "Up to 9 eV, the mean ε₂, smoothed by 0.1 eV, has peaks of 9.2 at 4.2 eV and 10 at 5.6 eV.", "The mean index rises by 0.2994 from 656 to 486 nm, for an Abbe number of 6.0, which doesn't count, since the crystal absorbs at or near those wavelengths.", "Sunlight (AM1.5G) offers 8.0 mA/cm² above the band gap of 2.36 eV, of which a film 500 nm thick on a mirror, with no reflection at its front, absorbs 7.3. With only the radiative loss of a perfect absorber with that gap, a film's efficiency would be 13.9%."]}, "run_times": {"this_property": ["HSE06 single point with band energies (16 atoms, 24 k-points, bands at 2 k-points, spin-polarised): 60 s on 32 vCPUs (Intel Xeon).", "PBEsol+U single point (16 atoms, 9 k-points, spin-polarised): 20 s on 4 vCPUs (Intel Xeon).", "HSE06 single point (16 atoms, 24 k-points, spin-polarised): 39 s on 32 vCPUs (Intel Xeon).", "r²SCAN+rVV10 single point with independent-particle optics (16 atoms, 64 k-points, 231 bands, k·p interpolation between the k-points, spin-polarised): 2.4 min on 16 vCPUs (Intel Xeon).", "r²SCAN+rVV10 single point with independent-particle optics (16 atoms, 64 k-points, 1 k-point for the optics, 42 empty bands, spin-polarised): 2.5 min on 16 vCPUs (Intel Xeon).", "Together these used 2.2 vCPU-hours."]}}